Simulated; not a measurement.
{"formula": "SrLaZn10", "space_group": "Pmmm", "property": "optical response and colour of a metal", "method": {"name": "r²SCAN", "program": "dft", "known_error": "In our tests on 21 metals, its reflectance near 633 nm missed the measured one by 4 percentage points in the median, but by 19 to 28 in copper, TiN and AuAl₂, and in an earlier test by 38 in VN."}, "notes": ["The spectrum is that of independent particles, without local fields or spin–orbit coupling. The free electrons' damping isn't calculated, but taken as 0.1 eV. The transitions between bands are smeared by 0.1 eV, and their lifetimes, which would smooth peaks and dips, are left out.", "A reflectance is a flat surface's at normal incidence, and the colour is that of its mirror reflection in daylight. They and ε are means over polarisations. The film is free-standing and has that mean ε, and the sunlight is AM1.5G. The sphere is far smaller than the wavelength, and a value for a range is a mean over photon energy.", "r²SCAN misplaces the f levels of La, so the transitions from or to them are unreliable.", "The lowest plasmon is taken as the first energy at which ε₁ rises through zero with an ε₂ under 2, or under 5 if that zero is sharp. The strongest peak of energy loss can lie far higher. Over 8 eV ε₁ often grazes zero, so the plasmon can be many eV wide, and another zero could have counted. Its energy hasn't been tested against measurement."], "structure": {"cell": {"a": 4.202, "b": 5.459, "c": 9.427}, "sites": [["Sr", "1a", 0, 0, 0], ["La", "1g", 0, 0.5, 0.5], ["Zn", "1d", 0.5, 0, 0.5], ["Zn", "1f", 0.5, 0.5, 0], ["Zn", "2q", 0, 0, 0.3311], ["Zn", "2r", 0, 0.5, 0.1643], ["Zn", "4v", 0.5, 0.2544, 0.2554]], "relaxed_in": "r²SCAN", "starting_structure": "a calculated one from the Alexandria database"}, "values": {"unscreened_plasma_energy_of_free_electrons_eV": 4.71, "least_unscreened_plasma_energy_over_polarisations_eV": 3.94, "polarisation_of_plasmon_and_onset": "along a", "lowest_plasmon_eV": 11.64, "interband_onset_eV": null, "reflectance_percent": {"450 nm": 65, "550 nm": 64, "633 nm": 61, "650 nm": 61}, "permittivity_at_633_nm": {"ε1": -3.2, "ε2": 27}, "interband_ε2": {"0.5 eV": 75, "0.75 eV": 39, "1 eV": 24, "1.25 eV": 25, "1.5 eV": 29, "2 eV": 27, "3 eV": 12, "5 eV": 5.0}, "plasmonic_quality_−ε1/ε2_at_633_nm": 0.12, "colour_CIELAB": {"L*": 84, "a*": -3, "b*": -1, "C*": 3}, "sunlight_absorbed_by_an_opaque_piece_percent": 35, "daylight_through_a_10_nm_film_percent": 15, "width_of_hyperbolic_range_eV": 0.0, "absorption_of_a_small_sphere_in_water_um2_per_um3": {"400 to 700 nm": 13, "700 to 1350 nm": 4.9}, "mean_interband_ε2_from_800_to_2500_nm": 34}, "ground_state": {"method": "r²SCAN", "program": "dft", "energy_above_hull_meV_per_atom": 10, "magnetic_order": "none"}, "notes_on_the_results": {"notes": ["The free electrons' plasma energy is 4.71 eV (5.6 along a, 4.4 along b and 3.9 along c). The plasmon is given for light polarised along a, where the crystal conducts best. That polarisation's ε₁ first rises through zero at 1.39 eV, but with an ε₂ of 24 that is too damped to count as a plasmon. The lowest zero that is sharp, or has little loss, is the plasmon at 11.64 eV.", "Up to 8 eV, the mean ε₂ of the transitions between bands has a local peak of 30 at 1.6 eV. For light polarised along a, the ε₂ of the transitions between bands is already over 1 at 0.3 eV, the lowest energy that is looked at, so no onset is given. A clear window, in which it stays under 1 just above the plasmon, is looked for only where the plasmon lies under 5 eV.", "The absorption of a small sphere of it in water has no strong, clear peak between 0.5 and 5 eV, but rises to 92 μm² per μm³ by 5 eV. The sphere's plasmon needs ε₁ near −3.5 and a small ε₂.", "From 1.17 eV to 1.38 eV, ε₁ is negative for one polarisation and positive for another, and that is the widest of several such stretches. But to count as hyperbolic it has to be larger in size than ε₂ in both, and no such range is 0.05 eV wide. Within that stretch it comes nearest at 1.28 eV, where ε is −4.5 + 23i along a, 3.0 + 30i along b and −0.77 + 28i along c."]}, "run_times": {"this_property": ["r²SCAN single point with independent-particle optics (12 atoms, 280 k-points, 140-point k-mesh for the optics, 153 bands, k·p interpolation between the k-points): 2.0 min on 4 vCPUs (AMD EPYC)."]}}